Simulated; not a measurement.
{"formula": "C6H4CsNO3", "space_group": "P2_1/c", "property": "point defect", "of": {"defect": "N vacancy"}, "method": {"name": "HSE06 supercell at one k-point, with the atoms held where r²SCAN+rVV10 left them after a search in PBEsol, and corrected for its size", "program": "VASP 6.6.1, with our DFT code for the band gap and the permittivities, and pydefect 0.10.1 for the correction", "known_error": "Seven anion vacancies' levels were 0.5 eV from measured ones on average."}, "notes": ["Charges from +3 to −1 were calculated, in a supercell of 120 atoms whose images lie 11.1 Å apart. There, at one mean-value k-point, away from Γ, VASP relaxed ten defect structures with PBEsol, and then, with r²SCAN+rVV10, the best at each charge that the defect held. A relaxation stops, often at its first step in the second functional, once it is predicted to gain under 4 meV more in the first or 8 meV in the second, and that gain is counted. One that runs out of steps may have up to 50 meV left. The size correction (after Kumagai and Oba) uses a static permittivity of 4.3 to 4.7 by axis.", "Only the nearest neighbours are listed, so longer bonds may be left out.", "The remaining notes are on the crystal's structure and ground state.", "The gap in r²SCAN+rVV10 is typically 20 to 30% too narrow, by our tests."], "caution": "Some of these results are doubtful; see the notes after them.", "values": {"host_band_gap_eV": 3.77, "stable_charges": [1, 0, -1], "transition_levels": [{"charges": "+1/0", "above_valence_band_eV": 1.31, "below_conduction_band_eV": 2.47}, {"charges": "0/-1", "above_valence_band_eV": 2.82, "below_conduction_band_eV": 0.96}]}, "structure": {"cell": {"a": 8.124, "b": 7.637, "c": 11.691, "beta": 91.81}, "sites": [["Cs", "4e", 0.0095, 0.1448, 0.1293], ["C", "4e", 0.2112, 0.6348, 0.1298], ["C", "4e", 0.2638, 0.1539, 0.3862], ["C", "4e", 0.337, 0.0095, 0.3405], ["C", "4e", 0.3615, 0.2038, 0.93], ["C", "4e", 0.397, 0.6327, 0.1226], ["C", "4e", 0.4906, 0.0041, 0.6632], ["O", "4e", 0.1438, 0.4945, 0.1576], ["O", "4e", 0.1415, 0.7204, 0.6112], ["O", "4e", 0.3035, 0.0677, 0.9731], ["N", "4e", 0.4704, 0.7235, 0.5788], ["H", "4e", 0.131, 0.1659, 0.3904], ["H", "4e", 0.2613, 0.5952, 0.8044], ["H", "4e", 0.3979, 0.6213, 0.5483], ["H", "4e", 0.4294, 0.1172, 0.6975]], "relaxed_in": "r²SCAN+rVV10", "starting_structure": "a measured one from the Crystallography Open Database"}, "ground_state": {"method": "r²SCAN+rVV10", "program": "our DFT code", "energy_above_hull_meV_per_atom": 153, "magnetic_order": "none"}, "notes_on_the_results": {"notes": ["VASP then ran HSE06 on three of the defect's structures and on the perfect cell, with the atoms held. Those are the states that were stable in r²SCAN or might become so, and the hybrid hasn't tested any other charge. The valence-band top is the perfect cell's highest level, moved by r²SCAN's step from its k-point to the true top, and the gap of 3.8 eV is HSE06's by our DFT code.", "As the Fermi level rises through the gap, the defect's charge goes from +1 to 0, then −1. (+1/0) lies 1.31 eV above the valence-band top and 2.47 eV below the conduction-band bottom. (0/−1) lies 2.82 eV above the valence-band top and 0.96 eV below the conduction-band bottom.", "Counting from the valence-band top, the study from r²SCAN+rVV10's energies, in the same gap, has (+1/0) at 1.16 eV; (0/−1) at 2.76 eV.", "At a charge of +1, one O atom nearby moves 1.5 Å towards the site, and then has 1 C at 1.23 Å, and 4 atoms have between them formed 1 H–O bond of 1.01 Å and 1 C–C bond of 1.50 Å. At a charge of 0, with one unpaired electron and 86% of the atoms' spin on three C and one O, one O atom nearby moves 1.7 Å towards the site, and then has 1 H at 1.08 Å and 1 C at 1.32 Å, and 4 atoms have between them formed 1 H–O bond of 1.08 Å and 1 C–C bond of 1.44 Å. At a charge of −1, one O atom nearby moves 1.8 Å towards the site, and then has 1 H at 1.00 Å, and 4 atoms have between them formed 1 H–O bond of 1.00 Å and 1 C–C bond of 1.43 Å.", "HSE06 often makes so wide a gap too narrow, by a few tenths of an eV or, in the widest, by over 2 eV, so levels may lie further from one edge or both than is given, and one just inside the true gap may be missed.", "The remaining notes are on the crystal's structure and ground state.", "Its volume ends 5% smaller than in the measured structure from which it began."]}, "run_times": {"this_property": ["Our DFT code, r²SCAN single point, 2 runs (60 atoms): 10 s (18 k-points) and 18 s (60 k-points) on 16 vCPUs (AMD EPYC).", "Our DFT code, r²SCAN single point with band energies, 4 runs (60 atoms): from 11 s (24 k-points, bands at 4 k-points) to 26 s (18 k-points, bands at 48 k-points) on 16 vCPUs (AMD EPYC), summing to 69 s.", "Our DFT code, HSE06 single point with band energies (60 atoms, 18 k-points, bands at 4 k-points): 5.3 min on 32 vCPUs (AMD EPYC).", "Our DFT code, r²SCAN DFPT Γ-point phonons, permittivity and Born charges with their ground state (60 atoms, 18 k-points, further k-points of its own for the field's response): 2.7 min on 16 vCPUs (AMD EPYC).", "pydefect, finite-size charge corrections, 11 runs: 2 to 4 s each on 4 vCPUs (AMD EPYC), summing to 34 s.", "Its runs, timed or not, include those on the perfect crystal, and the semilocal search for the defect's structures."]}}